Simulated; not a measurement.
{"material": "amorphous SiO₂/largely crystalline HfO₂ with an oxide layer of 50% In and 50% Sc", "family": "dipole layers between amorphous silica and largely crystalline hafnia", "design": {"dopant": "In", "codopant": "Sc", "share": 50}, "added_cations_1e14_per_cm2": {"In": 3.63, "Sc": 3.63}, "method": "Learned potentials made this structure. NEP89 quenched the two films, and PET-MAD relaxed them, and then, with every mass set to 25 u, melted the middle of the stack at 5000 K, held it at 3200 K for 4.5 ps, cooled it to 1400 K in 9 ps and then to 100 K, and relaxed it. r²SCAN at 500 eV (PAW, Γ point, dipole correction) then relaxed it for up to 12 steps, towards 0.12 eV/Å. Atoms tagged 0 stayed where the potentials put them, and those tagged 2 moved as one body. The undoped stacks' and crystalline oxides' values were calculated beforehand in the DFT code, with the same PAW files. A threshold shift is the vacuum step of a blank, which is the same stack with a layer of HfO₂, less this stack's.", "check_against_measurements": "This method missed its check: for six elements, differences between mean shifts were 0.32 V off, where 0.25 was allowed and predicting no change gives 0.44. That supports a large change's direction, and not its size. The other quantities are unchecked. No measured shift was compared for In. Measured with Sc alone, in other stacks: −0.05 V for a whole film of its oxide, with fixed charge taken out (Adachi et al., ECS Transactions 11(4), 157, 2007).", "limits": "There is no silicon channel, gate metal or fixed charge, and the layer was put at the interface by hand. The potentials have no explicit long-range electrostatics. PET-MAD's energies favour large dipoles more than r²SCAN's do, so it probably exaggerates differences between layers. The slab's free faces can set its gap. The melt's height is fixed by an assumed volume for each oxide, which the added thickness mostly repeats.", "note": "This is one small glass. Its step scatters from glass to glass by 0.6 to 1.2 V, depending on the layer, so only the mean of many is a prediction. A state's shares are as the DFT code divides it among the atoms, and another division would give other shares.", "zero_of_the_shifts": "The blank only adds HfO₂ to HfO₂, which should shift nothing, yet its vacuum step lies 0.26 ± 0.05 V from that of the stack with no layer, for an unknown cause. So the zero of these shifts is unsure by about that much, and those from the blank were mostly more negative than the measured ones. This layer's mean shift is negative from the blank and positive from the stack with no layer, so the calculation doesn't show which way it moves a threshold.", "threshold_shift_of_all_cells_V": {"mean": -0.08, "standard_error": 0.066, "cells": 127, "mean_from_the_stack_with_no_layer": 0.192}, "r2SCAN": {"vacuum_step_hafnia_less_silica_eV": -1.077, "slab_gap_eV": 3.294, "highest_filled_state_shares": {"Si": 0.0, "O": 0.95, "Hf": 0.05, "Sc": 0.0, "In": 0.0}, "lowest_empty_state_shares": {"Si": 0.04, "O": 0.52, "Hf": 0.02, "Sc": 0.04, "In": 0.37}, "threshold_shift_V": -1.006, "largest_force_left_eV_per_angstrom": 0.842, "dopants": {"In": {"effective_coordination_number": 4.42, "oxygen_bond_angstrom": 2.105, "share_of_its_oxygens_on_Si": 0.31, "share_of_its_oxygens_on_Hf": 0.62}, "Sc": {"effective_coordination_number": 4.21, "oxygen_bond_angstrom": 2.027, "share_of_its_oxygens_on_Si": 0.4, "share_of_its_oxygens_on_Hf": 0.53}}, "Si_O_Si_bridges": 41, "oxygens_on_one_Si": 14, "O_O_bonds": 0}, "structure_from_the_learned_potentials": {"cell_angstrom": [10.5, 10.5, 29.0], "elements": "Si Si Si O O Si O Si O O O O O Si O Si O Si O O O Si O O Si O O O O O Si Si Si O Si Si O Si O O O O Si O Si O O O O O Si Si O O O Si Si O O O Si O O Si O O O O O O O O Hf O O O Hf O O O O O O O O O O O Hf Hf O O O O Hf O Hf Hf Hf Hf Hf O O O O Hf O Hf O Hf Hf O O O O Hf O O Hf O Hf Hf Hf O O Hf Hf O Hf Hf O O O O Hf O O O O O O O O O O Sc O In O O In In Sc O O O O Sc In Sc O O O O", "tags": "10000010011110101010001000001111110011000001101000111111111011110110100012221221221222211111122111212121121212221121112221122111221221211122122111111111111111111111", "positions_angstrom": [[4.21, 7.783, 11.536], [4.351, 6.326, 8.913], [2.448, 8.462, 8.065], [2.838, 4.144, 6.224], [7.627, 9.33, 5.367], [5.653, 1.527, 7.814], [5.194, 0.679, 9.101], [7.677, 0.293, 6.061], [6.146, 0.677, 6.494], [2.707, 6.012, 18.393], [8.221, 8.074, 12.358], [4.08, 6.505, 10.51], [2.412, 3.474, 10.42], [7.079, 5.138, 6.167], [0.457, 10.404, 11.126], [1.261, 4.443, 6.474], [3.22, 1.038, 10.736], [0.442, 7.311, 6.415], [4.23, 9.182, 10.729], [1.574, 8.473, 6.681], [0.241, 3.421, 5.673], [9.214, 2.897, 5.99], [9.977, 6.269, 11.758], [8.537, 1.519, 5.33], [8.112, 7.9, 5.997], [5.745, 7.101, 8.755], [7.882, 7.853, 7.618], [10.353, 6.924, 7.866], [10.386, 3.985, 10.459], [0.923, 1.829, 9.172], [0.035, 8.249, 8.948], [0.075, 0.538, 9.717], [8.805, 7.16, 11.118], [9.498, 8.25, 10.176], [7.291, 6.694, 8.607], [4.309, 4.074, 6.903], [6.633, 7.738, 14.68], [1.677, 0.429, 16.504], [3.362, 9.729, 8.412], [4.557, 2.524, 7.215], [8.149, 4.062, 5.605], [8.451, 0.153, 7.479], [8.473, 1.536, 8.347], [0.097, 9.849, 8.562], [3.94, 10.44, 9.788], [7.405, 5.312, 7.759], [1.566, 8.072, 9.408], [3.285, 7.091, 7.979], [7.002, 2.208, 8.417], [9.685, 7.836, 5.562], [6.832, 8.409, 13.261], [10.321, 4.631, 11.944], [7.801, 6.404, 10.13], [4.075, 2.937, 12.539], [9.071, 4.082, 12.802], [0.694, 1.753, 13.889], [6.934, 0.887, 14.395], [9.044, 1.126, 9.792], [10.41, 6.537, 17.993], [4.376, 4.826, 8.337], [2.886, 2.404, 11.6], [3.04, 7.607, 12.599], [8.049, 1.27, 15.589], [1.072, 3.442, 9.463], [0.984, 4.418, 8.094], [5.433, 0.846, 14.993], [7.241, 10.01, 13.525], [9.368, 2.627, 7.587], [9.732, 1.178, 13.471], [7.318, 6.586, 5.432], [1.026, 5.926, 5.837], [5.529, 4.662, 5.977], [0.846, 9.952, 19.471], [3.782, 6.351, 21.847], [6.27, 1.105, 23.606], [3.782, 9.85, 21.849], [6.74, 2.89, 19.564], [6.312, 6.351, 21.65], [1.065, 6.347, 21.67], [5.262, 4.562, 19.982], [6.269, 4.602, 23.604], [3.47, 1.097, 23.667], [5.456, 2.742, 17.991], [8.709, 8.099, 23.67], [1.024, 4.598, 23.627], [6.27, 8.108, 23.599], [9.039, 2.844, 21.855], [1.196, 4.816, 12.746], [6.299, 9.805, 19.519], [3.84, 7.776, 18.265], [5.065, 7.939, 19.972], [0.099, 4.575, 19.915], [6.972, 9.922, 17.453], [6.311, 9.858, 21.645], [2.321, 6.348, 23.25], [8.423, 2.811, 18.033], [1.168, 6.501, 19.56], [8.524, 3.307, 14.505], [10.157, 1.096, 22.15], [8.472, 0.827, 17.61], [7.562, 9.849, 23.234], [3.266, 0.775, 16.75], [1.066, 9.849, 21.669], [5.264, 6.274, 17.882], [1.329, 6.294, 15.169], [2.321, 2.847, 23.25], [7.832, 4.625, 19.69], [10.154, 4.596, 22.152], [7.511, 8.125, 19.592], [7.562, 6.349, 23.237], [2.321, 9.848, 23.25], [9.039, 9.847, 21.853], [10.282, 8.092, 20.005], [0.606, 3.889, 17.561], [6.314, 2.847, 21.647], [1.004, 2.679, 19.278], [9.008, 7.918, 16.188], [2.888, 3.176, 18.852], [7.562, 2.845, 23.236], [3.469, 8.098, 23.666], [4.9, 4.601, 22.131], [9.257, 4.666, 18.056], [6.476, 6.22, 19.527], [1.066, 2.842, 21.668], [3.785, 2.85, 21.851], [8.959, 7.968, 18.221], [3.889, 1.427, 18.609], [2.196, 8.328, 19.377], [4.9, 8.102, 22.128], [4.902, 1.1, 22.13], [5.207, 1.164, 20.09], [1.025, 8.1, 23.627], [8.708, 4.595, 23.668], [9.656, 9.847, 18.219], [10.155, 8.098, 22.152], [6.681, 4.389, 14.923], [10.308, 1.166, 20.053], [0.735, 1.277, 17.547], [1.026, 1.1, 23.627], [8.712, 1.095, 23.669], [9.027, 4.743, 15.939], [9.039, 6.348, 21.858], [3.468, 4.6, 23.665], [2.297, 0.85, 19.634], [4.58, 9.878, 18.411], [1.419, 6.753, 13.165], [3.469, 3.94, 15.788], [7.477, 6.235, 15.731], [7.566, 0.943, 19.442], [7.803, 6.227, 17.831], [9.819, 9.799, 12.67], [4.156, 4.496, 17.792], [0.413, 7.974, 15.733], [5.672, 7.922, 12.279], [1.378, 9.37, 16.846], [0.282, 8.391, 13.781], [6.972, 2.252, 13.539], [1.419, 4.39, 15.776], [4.97, 3.212, 14.355], [5.028, 9.916, 16.405], [0.245, 3.053, 14.772], [1.42, 0.72, 14.923], [1.63, 2.039, 12.614], [4.071, 8.296, 16.394]]}, "structure_after_r2SCAN": {"cell_angstrom": [10.5, 10.5, 29.0], "elements": "Si Si Si O O Si O Si O O O O O Si O Si O Si O O O Si O O Si O O O O O Si Si Si O Si Si O Si O O O O Si O Si O O O O O Si Si O O O Si Si O O O Si O O Si O O O O O O O O Hf O O O Hf O O O O O O O O O O O Hf Hf O O O O Hf O Hf Hf Hf Hf Hf O O O O Hf O Hf O Hf Hf O O O O Hf O O Hf O Hf Hf Hf O O Hf Hf O Hf Hf O O O O Hf O O O O O O O O O O Sc O In O O In In Sc O O O O Sc In Sc O O O O", "tags": "10000010011110101010001000001111110011000001101000111111111011110110100012221221221222211111122111212121121212221121112221122111221221211122122111111111111111111111", "positions_angstrom": [[4.321, 7.748, 11.466], [4.351, 6.326, 8.913], [2.448, 8.462, 8.065], [2.838, 4.144, 6.224], [7.627, 9.33, 5.367], [5.653, 1.527, 7.814], [5.26, 0.613, 9.069], [7.677, 0.293, 6.061], [6.146, 0.677, 6.494], [2.646, 5.905, 17.842], [8.354, 7.625, 12.466], [4.013, 6.469, 10.485], [2.458, 3.464, 10.262], [7.079, 5.138, 6.167], [0.768, 10.372, 10.872], [1.261, 4.443, 6.474], [3.278, 1.036, 10.625], [0.442, 7.311, 6.415], [4.254, 9.17, 10.719], [1.574, 8.473, 6.681], [0.241, 3.421, 5.673], [9.214, 2.897, 5.99], [10.271, 6.151, 11.397], [8.537, 1.519, 5.33], [8.112, 7.9, 5.997], [5.745, 7.101, 8.755], [7.882, 7.853, 7.618], [10.353, 6.924, 7.866], [10.437, 3.729, 10.416], [1.032, 1.771, 8.931], [0.025, 8.234, 8.949], [0.184, 0.517, 9.546], [8.935, 7.005, 11.08], [9.52, 8.282, 10.253], [7.291, 6.694, 8.607], [4.309, 4.074, 6.903], [6.463, 7.96, 14.433], [1.546, 0.285, 15.97], [3.362, 9.729, 8.412], [4.557, 2.524, 7.215], [8.149, 4.062, 5.605], [8.451, 0.153, 7.479], [8.473, 1.536, 8.347], [0.056, 9.783, 8.444], [3.991, 10.41, 9.754], [7.405, 5.312, 7.759], [1.558, 8.061, 9.404], [3.285, 7.091, 7.979], [7.002, 2.208, 8.417], [9.685, 7.836, 5.562], [6.932, 8.375, 12.953], [10.367, 4.523, 11.821], [7.892, 6.358, 10.067], [4.127, 3.012, 12.269], [8.971, 4.177, 12.544], [0.553, 1.583, 13.472], [6.964, 0.762, 13.929], [9.163, 1.11, 9.739], [10.358, 6.545, 17.333], [4.376, 4.826, 8.337], [2.929, 2.401, 11.432], [3.322, 7.583, 12.682], [8.092, 1.11, 15.106], [1.111, 3.354, 9.351], [0.984, 4.418, 8.094], [5.498, 0.5, 14.544], [7.374, 9.962, 12.955], [9.368, 2.627, 7.587], [9.669, 1.069, 12.826], [7.318, 6.586, 5.432], [1.026, 5.926, 5.837], [5.529, 4.662, 5.977], [0.849, 9.769, 18.86], [3.686, 6.21, 21.208], [6.173, 0.964, 22.967], [3.686, 9.71, 21.209], [6.675, 2.769, 18.922], [6.215, 6.211, 21.01], [0.968, 6.206, 21.031], [5.164, 4.433, 19.333], [6.172, 4.462, 22.964], [3.374, 0.956, 23.028], [5.425, 2.642, 17.322], [8.613, 7.958, 23.03], [0.928, 4.457, 22.987], [6.173, 7.967, 22.96], [8.942, 2.703, 21.216], [1.155, 4.63, 12.795], [6.257, 9.675, 18.899], [3.724, 7.679, 17.664], [4.975, 7.864, 19.339], [0.014, 4.469, 19.291], [7.226, 9.514, 16.993], [6.215, 9.717, 21.006], [2.225, 6.207, 22.61], [8.419, 2.744, 17.399], [1.072, 6.379, 18.944], [8.464, 3.253, 14.186], [10.06, 0.955, 21.51], [8.628, 0.738, 17.107], [7.466, 9.708, 22.595], [3.071, 0.792, 16.082], [0.97, 9.708, 21.03], [5.2, 6.217, 17.281], [1.475, 6.203, 14.872], [2.224, 2.706, 22.61], [7.738, 4.501, 19.095], [10.057, 4.455, 21.513], [7.446, 7.965, 19.151], [7.466, 6.208, 22.597], [2.224, 9.708, 22.611], [8.942, 9.706, 21.214], [10.173, 7.944, 19.395], [0.594, 3.826, 16.972], [6.217, 2.706, 21.008], [0.964, 2.543, 18.622], [8.943, 7.791, 15.556], [2.854, 3.005, 18.252], [7.465, 2.704, 22.596], [3.373, 7.957, 23.027], [4.804, 4.46, 21.491], [9.23, 4.598, 17.498], [6.397, 6.112, 18.93], [0.97, 2.702, 21.028], [3.688, 2.709, 21.212], [8.772, 7.95, 17.663], [3.884, 1.283, 17.867], [2.154, 8.158, 18.901], [4.803, 7.961, 21.489], [4.805, 0.96, 21.49], [5.136, 1.002, 19.433], [0.929, 7.959, 22.988], [8.612, 4.454, 23.028], [9.722, 9.674, 17.607], [10.058, 7.958, 21.512], [6.663, 4.426, 14.531], [10.235, 1.023, 19.382], [0.488, 1.206, 16.865], [0.929, 0.959, 22.987], [8.615, 0.954, 23.029], [9.044, 4.754, 15.421], [8.943, 6.207, 21.218], [3.372, 4.459, 23.025], [2.248, 0.682, 18.853], [4.658, 9.758, 17.626], [1.645, 6.642, 12.937], [3.442, 3.85, 15.306], [7.468, 6.249, 15.206], [7.514, 0.844, 18.79], [7.744, 6.146, 17.292], [10.117, 9.639, 12.357], [4.08, 4.415, 17.289], [0.417, 7.752, 15.457], [5.9, 7.773, 11.895], [1.426, 9.253, 16.531], [0.449, 8.164, 13.433], [6.872, 2.219, 13.224], [1.403, 4.237, 15.122], [5.013, 3.208, 14.037], [5.261, 9.403, 15.681], [0.062, 2.796, 14.425], [1.098, 0.353, 14.397], [1.703, 2.012, 12.456], [3.928, 8.101, 15.775]]}, "run_times": ["melt and quench of 2 cells with the learned potential PET-MAD, 64 runs (164 atoms): 2,557 to 7,213 s each on 4 vCPUs (AMD EPYC, Intel Xeon).", "r²SCAN relaxation, 128 runs (164 atoms): 101 to 719 s each on 16 vCPUs (AMD EPYC, Intel Xeon).", "HSE06 single point, 4 runs (164 atoms): 594 to 761 s each on 16 vCPUs (AMD EPYC, Intel Xeon)."]}